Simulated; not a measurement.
{"formula": "K3CdNi2F9", "space_group": "P-3m1", "property": "electric field gradients and quadrupole couplings", "method": {"name": "r²SCAN+U (U = 2.4 eV on Ni)", "program": "our DFT code", "known_error": "In our tests on 74 crystals, none a known magnet or with a U, 83 quadrupole couplings lay typically 10% from the measured ones, but small ones can be far off, and in four salts with nearly degenerate d orbitals Fe's Mössbauer splittings were mostly 1.6 to 3 times too large."}, "notes": ["The gradients are for atoms at rest. Vzz is the tensor's principal value of largest size. A coupling is the size of eQVzz/h, for the isotope's tabulated quadrupole moment Q (Stone, IAEA, INDC(NDS)-0833, 2021). A site's number counts its element's sites in the structure's order.", "The gradient at Ni is less sure than the known error says. In our repeats of gradients over 0.3 × 10²¹ V/m² that passed our other checks, our DFT code's and VASP's sizes differed by over a quarter at 17 of 48 sites of Ni and 12 of 44 of Ir, against 4% of all others.", "The gradients are those of the magnetic state, whose order, uneven filling of the orbitals or slight distortion can give a site a gradient or an asymmetry that the structure's symmetry forbids. Where it makes a site's atoms differ, the largest is given. An NQR line leaves out the hyperfine field of that order, which would split it.", "The remaining notes are on the crystal's structure and ground state.", "In our tests on five chlorides and bromides, the gap in r²SCAN with a U was up to 1.5 eV too narrow. We have tested no fluoride, whose gap may be several eV too narrow.", "r²SCAN+U can choose the wrong magnetic order, or give one to a crystal that really has none."], "structure": {"cell": {"a": 5.828, "c": 7.197}, "sites": [["K", "1a", 0, 0, 0], ["K", "2d", "1/3", "2/3", 0.3237], ["Cd", "1b", 0, 0, 0.5], ["Ni", "2d", "1/3", "2/3", 0.8436], ["F", "3e", 0.5, 0, 0], ["F", "6i", 0.1742, 0.8258, 0.6811]], "relaxed_in": "r²SCAN+U (U = 2.4 eV on Ni)", "starting_structure": "a calculated one from the Alexandria database"}, "values": {"sites": {"K1": {"Vzz_1e21_V_per_m2": 0.3, "asymmetry": 0.0, "Vzz_axis": "along c", "isotope": "39K", "quadrupole_coupling_size_MHz": 0.441, "highest_NQR_line_MHz": 0.22}, "K2": {"Vzz_1e21_V_per_m2": 0.011, "asymmetry": 0.0, "Vzz_axis": "along c", "isotope": "39K", "quadrupole_coupling_size_MHz": 0.016, "highest_NQR_line_MHz": 0.008}, "Cd": {"Vzz_1e21_V_per_m2": -1.67, "asymmetry": 0.0}, "Ni": {"Vzz_1e21_V_per_m2": 0.026, "asymmetry": 0.0, "isotope": "61Ni", "quadrupole_coupling_size_MHz": 0.1, "highest_NQR_line_MHz": 0.05}, "F1": {"Vzz_1e21_V_per_m2": 10.4, "asymmetry": 0.01}, "F2": {"Vzz_1e21_V_per_m2": 9.16, "asymmetry": 0.01}}}, "ground_state": {"method": "r²SCAN+U", "program": "our DFT code", "energy_above_hull_meV_per_atom": 11, "magnetic_order": "antiferromagnetic"}, "run_times": {"this_property": ["Our DFT code, r²SCAN+U single point with electric field gradients (15 atoms, 243 k-points, spin-polarised): 53 s on 16 vCPUs (Intel Xeon)."]}}